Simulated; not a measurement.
{"formula": "CsHg2Br", "space_group": "P2_1/m", "property": "band gap", "method": {"name": "HSE06, without phonons or spin–orbit coupling, but for the values that name the coupling", "program": "dft", "known_error": "In our tests on 150 semiconductors to which it gave 1 to 4 eV, HSE06 missed the measured gap by 0.3 eV on average, and was up to about 1 eV too narrow in ionic ones."}, "notes": ["HSE06's band edges were sought on its k-mesh, at points where the ground state's bands lie at or near their edges, and where its own levels pointed to a narrower gap. So a place that symmetry doesn't fix is usually taken from those bands, and is only rough.", "The change that spin–orbit coupling makes to the gap is from HSE06 made self-consistent with it.", "In our tests on 16 gaps under 4 eV, HSE06 with the coupling was 0.2 eV narrower than measured on average, and it can be 1 eV narrower in an ionic crystal.", "Coordinates of k are in the reciprocal axes of the conventional cell."], "structure": {"cell": {"a": 6.976, "b": 5.111, "c": 8.428, "beta": 97.67}, "sites": [["Cs", "2e", 0.2308, 0.25, 0.3558], ["Hg", "2e", 0.1195, 0.25, 0.9013], ["Hg", "2e", 0.6161, 0.25, 0.9526], ["Br", "2e", 0.731, 0.25, 0.3581]], "relaxed_in": "r²SCAN+rVV10", "starting_structure": "a calculated one from the Alexandria database"}, "values": {"band_gap_eV": 1.4, "gap_type": "indirect", "valence_top_at": "near k = (0.4, 0, −0.15)", "conduction_bottom_at": "zone-boundary point k = (0, 0.5, 0.5)", "least_direct_gap_eV": 2.17, "least_direct_gap_at": "near k = (0, 0.44, 0.5)", "band_gap_with_spin_orbit_eV": 1.29, "least_direct_gap_with_spin_orbit_eV": 2.04}, "ground_state": {"method": "r²SCAN+rVV10", "program": "dft", "energy_above_hull_meV_per_atom": 153, "band_gap_eV": 1.42, "band_gap_with_spin_orbit_eV": 1.28, "magnetic_order": "none"}, "run_times": {"this_property": ["HSE06 single point with band energies, 2 runs (8 atoms): 6 s (18 k-points, bands at 4 k-points) and 31 s (64 k-points, bands at 2 k-points) on 16 vCPUs.", "HSE06+SOC single point with band energies (8 atoms, 18 k-points, bands at 4 k-points): 35 s on 16 vCPUs (AMD EPYC).", "Together these used 19 vCPU-minutes."]}}